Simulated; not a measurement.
{"formula": "SrCO3", "space_group": "P2_1/m", "property": "electric field gradients and quadrupole couplings", "method": {"name": "r²SCAN", "program": "dft", "known_error": "In our tests on 74 crystals, 83 quadrupole couplings of various elements lay typically 10% from the measured ones, and within 25% four times in five, though small ones can be far off."}, "notes": ["The gradients are for atoms at rest. Vzz is the tensor's principal value of largest size. A coupling is the size of eQVzz/h, for the isotope's tabulated quadrupole moment Q (Stone, IAEA, INDC(NDS)-0833, 2021). A site's number counts its element's sites in the structure's order.", "The remaining notes are on the crystal's structure and ground state.", "The gap in r²SCAN is typically 20 to 30% too narrow, by our tests."], "caution": "Some of these results are doubtful; see the notes after them.", "structure": {"cell": {"a": 4.298, "b": 5.081, "c": 6.419, "beta": 108.22}, "sites": [["Sr", "2e", 0.1082, 0.25, 0.2723], ["C", "2e", 0.5013, 0.25, 0.746], ["O", "2e", 0.8029, 0.25, 0.8683], ["O", "4f", 0.3554, 0.0307, 0.6785]], "relaxed_in": "r²SCAN", "starting_structure": "a guess, made by putting other elements into another crystal's structure, and relaxing or resizing it with learned potentials"}, "values": {"sites": {"Sr": {"Vzz_1e21_V_per_m2": -3.05, "asymmetry": 0.86, "isotope": "87Sr", "quadrupole_coupling_size_MHz": 22.5, "highest_NQR_line_MHz": 3.51}, "C": {"Vzz_1e21_V_per_m2": 3.06, "asymmetry": 0.01}, "O1": {"Vzz_1e21_V_per_m2": 11.7, "asymmetry": 0.92, "Vzz_axis": "towards a neighbouring C", "isotope": "17O", "quadrupole_coupling_size_MHz": 7.25, "highest_NQR_line_MHz": 1.94}, "O2": {"Vzz_1e21_V_per_m2": 11.8, "asymmetry": 0.98, "isotope": "17O", "quadrupole_coupling_size_MHz": 7.28, "highest_NQR_line_MHz": 1.93}}}, "measured": ["Measured on SrCO3 (Pnma): field gradient asymmetry 0.16 (for Sr, by nuclear magnetic resonance, on a powder).", "Measured on SrCO3 (Pnma): quadrupole coupling 8.4 MHz (for Sr, for ⁸⁷Sr, by nuclear magnetic resonance, on a powder)."], "ground_state": {"method": "r²SCAN", "program": "dft", "energy_above_hull_meV_per_atom": 18, "magnetic_order": "none"}, "notes_on_the_results": {"notes": ["By Löwdin's projections, O1's p orbital along the axis of Vzz holds 1.42 electrons, and the two across it 1.72 each on average; O2's p orbital along the axis of Vzz holds 1.42 electrons, and the two across it 1.72 each on average. These counts move charge from anions to cations, so they compare only between sites with like neighbours, and to about 0.03 electron. In our tests such counts followed large changes of a gradient, but not always those of about 10%.", "Where the asymmetry is near 1, Vzz's sign and axis say little.", "The remaining notes are on the crystal's structure and ground state.", "The crystal's relaxation moved far from the starting structure.", "The crystal's relaxation began in space group P-1 with 20 atoms in the primitive cell, and ended within 0.03 Å of the higher symmetry of space group P2_1/m.", "The crystal lies 18 meV per atom above another structure of this formula, a measured one (COD 9008198) in space group Pnma."]}, "run_times": {"this_property": ["r²SCAN single point with electric field gradients (10 atoms, 270 k-points): 15 s on 4 vCPUs (Intel Xeon).", "r²SCAN single point (10 atoms, 270 k-points): 16 s on 4 vCPUs (Intel Xeon).", "Together these used 2.1 vCPU-minutes."]}}